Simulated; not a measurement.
{"formula": "C18H16N6", "space_group": "P2_1/c", "property": "relaxed structure and formation energy", "method": {"name": "r²SCAN+rVV10", "program": "dft", "known_error": "On molecular and organic crystals with hydrogen in our tests, none with a Hubbard U, it put 14 formation energies 0.1 eV per atom below their measured enthalpies, and made volumes 5% too small, on average. Its competing phases and elements may have used any of our builds. Put on one zero, their energies agreed within 0.13 meV per atom in nine of ten, but about one magnetic run in fifty ended in another state."}, "notes": ["The hull is built from a list of measured and predicted phases of these elements, in the same method. Most of those were relaxed by a learned potential and then loosely by DFT, which in a few left the potential's cell as it was.", "The formation energy leaves out zero-point energy, which matters with so much hydrogen.", "The cohesive energy is relative to free atoms, and not to free molecules.", "An organic compound can lie far above the hull and still keep, since its bonds change only over high barriers.", "The groups are judged by their atoms' distances, and leave out bonds to metals.", "A label such as C1 counts that element's sites, in the structure's order.", "The formation energy is relative to graphite, H₂ molecules and N₂ molecules.", "Our list of phases has no other structure of this formula, so none was compared.", "In a crystal of molecules, the gap in r²SCAN+rVV10 was typically 35 to 45% narrower than by G₀W₀ in our tests."], "structure": {"cell": {"a": 5.078, "b": 16.621, "c": 9.003, "beta": 98.18}, "sites": [["C", "4e", 0.0791, 0.1029, 0.0306], ["C", "4e", 0.0758, 0.6616, 0.2567], ["C", "4e", 0.0941, 0.1079, 0.186], ["C", "4e", 0.0945, 0.0308, 0.5277], ["C", "4e", 0.1026, 0.6509, 0.5587], ["C", "4e", 0.2538, 0.7061, 0.3556], ["C", "4e", 0.2884, 0.0563, 0.2855], ["C", "4e", 0.3153, 0.1192, 0.669], ["C", "4e", 0.4059, 0.1235, 0.5328], ["H", "4e", 0.0719, 0.6697, 0.137], ["H", "4e", 0.115, 0.6473, 0.6799], ["H", "4e", 0.2049, 0.062, 0.9781], ["H", "4e", 0.2547, 0.5067, 0.7556], ["H", "4e", 0.3916, 0.7465, 0.3114], ["H", "4e", 0.3775, 0.1539, 0.7694], ["H", "4e", 0.4922, 0.0715, 0.27], ["H", "4e", 0.4524, 0.6624, 1.0103], ["N", "4e", 0.124, 0.0613, 0.6655], ["N", "4e", 0.2674, 0.0664, 0.4436], ["N", "4e", 0.2695, 0.7019, 0.5046]], "relaxed_in": "r²SCAN+rVV10", "before_relaxation": {"source": "a measured one from the Crystallography Open Database", "space_group": "P2_1/c", "cell": {"a": 5.164, "b": 16.705, "c": 9.102, "beta": 98.4}, "sites": [["C", "4e", 0.0768, 0.1034, 0.0324], ["C", "4e", 0.0808, 0.6604, 0.2588], ["C", "4e", 0.0881, 0.1075, 0.186], ["C", "4e", 0.0934, 0.0309, 0.5265], ["C", "4e", 0.0978, 0.6511, 0.5566], ["C", "4e", 0.2521, 0.705, 0.3574], ["C", "4e", 0.2785, 0.0558, 0.2849], ["C", "4e", 0.3141, 0.1183, 0.6649], ["C", "4e", 0.3987, 0.1229, 0.5297], ["H", "4e", 0.0788, 0.666, 0.1548], ["H", "4e", 0.1007, 0.6479, 0.661], ["H", "4e", 0.1887, 0.0679, 0.9896], ["H", "4e", 0.2452, 0.501, 0.7577], ["H", "4e", 0.3688, 0.7401, 0.3176], ["H", "4e", 0.3776, 0.1505, 0.7484], ["H", "4e", 0.4587, 0.069, 0.2678], ["H", "4e", 0.4722, 0.6582, 0.9979], ["N", "4e", 0.1254, 0.0608, 0.6629], ["N", "4e", 0.2594, 0.0664, 0.4418], ["N", "4e", 0.2643, 0.7019, 0.5047]]}}, "values": {"formation_energy_eV_per_atom": 0.018, "energy_above_hull_meV_per_atom": 214, "cohesive_energy_eV_per_atom": 5.11, "band_gap_eV": 3.28, "gap_is_direct": false, "least_direct_gap_eV": 3.38, "density_g_per_cm3": 1.4, "volume_Å3_per_atom": 9.4, "magnetic_order": "none", "covalent_groups_of_non_metals_per_formula_unit": {"C18H16N6": 1}, "dimensions_of_bonding": 0, "is_polar": false, "nearest_neighbours_Å": {"C–H": 1.08, "C–N": 1.33, "C–C": 1.37}, "neighbours": {"C1 and C2": "1 H at 1.08 to 1.09 Å and 2 C at 1.39 Å (C–C–C 119°)", "C3": "3 C (2 at 1.39 and 1 at 1.50 Å)", "C4": "2 N at 1.33 and 1.37 Å and 1 C at 1.44 Å", "C5, C6, C8 and C9": "1 H at 1.08 to 1.09 Å, 1 N at 1.33 to 1.37 Å and 1 C at 1.37 to 1.39 Å (N–C–C 106 to 124°)", "C7": "2 H at 1.09 Å (108° apart), 1 N at 1.45 Å and 1 C at 1.50 Å (N–C–C 113°)", "H1, H2, H3, H4, H5, H6, H7 and H8": "1 C at 1.08 to 1.09 Å", "N1 and N3": "2 C at 1.33 to 1.36 Å (106 to 117° apart)", "N2": "3 C (2 at 1.37 and 1 at 1.45 Å)"}, "lowest_mixture_of_other_formulas": [{"formula": "NH3", "space_group": "P2_13", "share_of_atoms": 0.5, "formation_energy_eV_per_atom": -0.365, "structure_is_from": "the Materials Project"}, {"formula": "C", "share_of_atoms": 0.438}, {"formula": "C3H6N6", "space_group": "P2_1/c", "share_of_atoms": 0.062, "formation_energy_eV_per_atom": -0.23}], "energy_above_that_mixture_meV_per_atom": 214}, "measured": ["Measured at 120 K: a = 5.164 Å, b = 16.705 Å, c = 9.102 Å and β = 98.40° (Chemical communications (Cambridge, England), 2015; COD 7116256). The relaxed volume is 3.2% smaller. In the measured cell, the relaxed fractional coordinates put every atom but H within 0.06 Å of its measured place, and every H within 0.20 Å. A measured place of H is often rough, above all where it was found with X-rays, which hardly see H and put it too near the atom that it is bonded to."], "notes_on_the_results": {"notes": ["DFT reaches this structure both by itself and after a learned potential has taken the relaxation's first steps. No distortion of lower symmetry was looked for, except any that an order of spins or orbitals brings, so the crystal may be unstable against one.", "The strongest bonds, judged by their lengths, form separate C₁₈H₁₆N₆ groups, and the shortest contact between those is H–H at 2.21 Å. Between atoms other than H it is C–N at 3.24 Å.", "No moments survive from a start with parallel spins.", "The band gap is indirect, from the zone-boundary point k = (0.5, 0, 0) to the zone-boundary point k = (0, 0.5, 0). The least direct gap lies at a point near k = (0.37, 0.08, 0.04). Here k is in the reciprocal axes of the conventional cell."]}, "run_times": {"relaxation_and_ground_state": ["The learned potential PET-MAD, first guess at the structure, which DFT may not use (80 atoms): 37 s on 4 vCPUs (AMD EPYC).", "r²SCAN+rVV10 single point, 2 runs (80 atoms, 12 k-points, spin-polarised): 14 to 24 s each on 16 vCPUs.", "r²SCAN+rVV10 relaxation, 4 runs (80 atoms): from 16 s (8 k-points, 11 steps) to 30 s (12 k-points, 16 steps) on 16 vCPUs (AMD EPYC), summing to 85 s.", "r²SCAN+rVV10 single point with band energies, 3 runs (80 atoms, 18 k-points): from 9 s (bands at 10 k-points) to 24 s (bands at 47 k-points) on 16 vCPUs (AMD EPYC), summing to 55 s.", "Together these used 50 vCPU-minutes."]}}